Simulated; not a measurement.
{"formula": "NaSeO2", "space_group": "P2/c", "property": "band gap", "method": {"name": "HSE06, without phonons or spin–orbit coupling, but for the values that name the coupling", "program": "dft", "known_error": "In our tests on 150 semiconductors to which it gave 1 to 4 eV, HSE06 missed the measured gap by 0.3 eV on average, and was up to about 1 eV too narrow in ionic ones."}, "notes": ["Coordinates of k are in the reciprocal axes of the conventional cell."], "values": {"band_gap_eV": 2.68, "gap_type": "direct", "valence_top_at": "zone-boundary point k = (0.5, 0.5, 0)", "conduction_bottom_at": "zone-boundary point k = (0.5, 0.5, 0)", "least_direct_gap_eV": 2.68, "band_gap_with_spin_orbit_eV": 2.68}, "structure": {"cell": {"a": 6.47, "b": 6.564, "c": 6.695, "beta": 120.98}, "sites": [["Na", "4g", 0.2444, 0.1198, 0.0124], ["Se", "4g", 0.2875, 0.3701, 0.5537], ["O", "4g", 0.1643, 0.1902, 0.6391], ["O", "4g", 0.3765, 0.2429, 0.3928]], "relaxed_in": "r²SCAN+rVV10", "starting_structure": "a calculated one from the Alexandria database"}, "ground_state": {"method": "r²SCAN+rVV10", "program": "dft", "energy_above_hull_meV_per_atom": 43, "band_gap_eV": 2.05, "magnetic_order": "none"}, "notes_on_the_results": {"notes": ["Spin–orbit coupling doesn't change the gap in r²SCAN on this structure, and so is taken not to change HSE06's."]}, "run_times": {"this_property": ["HSE06 single point with band energies (16 atoms, 36 k-points, bands at 5 k-points): 21 s on 16 vCPUs (Intel Xeon).", "r²SCAN single point (16 atoms, 36 k-points): 18 s on 4 vCPUs (Intel Xeon).", "r²SCAN single point (16 atoms, 180 k-points): 16 s on 16 vCPUs (Intel Xeon).", "r²SCAN single point with band energies (16 atoms, 36 k-points, bands at 111 k-points): 19 s on 16 vCPUs (Intel Xeon).", "r²SCAN single point with band energies (16 atoms, 36 k-points, bands at 16 k-points): 17 s on 4 vCPUs (Intel Xeon).", "r²SCAN+SOC single point with band energies (16 atoms, 36 k-points, with a search for the band edges over many further k-points): 11 s on 16 vCPUs (Intel Xeon).", "Together these used 20 vCPU-minutes.", "Of these, the runs added for a study of the band edges with spin–orbit coupling (methods run: r²SCAN, r²SCAN+SOC) used 15 vCPU-minutes.", "A calculation may also rest on runs that weren't added for it."]}}